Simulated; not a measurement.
{"formula": "Mg4Ta2O9", "space_group": "P-3c1", "property": "an insulator's quasiparticle gap, with spin–orbit coupling", "method": {"name": "G₀W₀ with spin–orbit coupling, starting from the crystal as relaxed in r²SCAN", "program": "dft", "run_in": "G₀W₀ with spin–orbit coupling", "as_run": ["G₀W₀ from r²SCAN, by the DFT code, on the structure that r²SCAN relaxed in the DFT code, with the screening's full dependence on frequency and without phonons. Each band edge is then moved as spin–orbit coupling moves it in r²SCAN."], "by_quantity": ["band gap, least direct gap: G₀W₀ from r²SCAN, plus r²SCAN's shift by spin–orbit coupling"], "in_general": "One step of many-body perturbation theory corrects the band edges, usually r²SCAN's. With elements beyond Ni, each then moves as spin–orbit coupling moves it in r²SCAN. Excitons and phonons are left out. On 23 heavy-atom crystals it missed measured gaps by 0.2 eV on average and 0.9 at worst, mostly too wide. Beyond those, CsF's was 0.8 too narrow. Copper's filled d levels make gaps about 1 eV too narrow, probably partly because our basis is incomplete. The DFT code calculates the quasiparticle levels, and r²SCAN's with and without the coupling. Our own scripts extrapolate the first in plane waves and k-points, interpolate them onto the crystal's denser bands, and add the coupling's effect.", "caveats": ["No parameter was fitted to measurement, but r²SCAN is G₀W₀'s usual start here because it came nearest to measured gaps in tests, which may have included this crystal."]}, "notes": ["G₀W₀ from r²SCAN, by the DFT code, on the structure that r²SCAN relaxed in the DFT code, with the screening's full dependence on frequency and without phonons. Each band edge is then moved as spin–orbit coupling moves it in r²SCAN."], "structure": {"cell": {"a": 5.155, "c": 14.029}, "sites": [["Mg", "4d", "1/3", "2/3", 0.0162], ["Mg", "4d", "1/3", "2/3", 0.3094], ["Ta", "4c", 0, 0, 0.1427], ["O", "6f", 0.2885, 0, 0.25], ["O", "12g", 0.0287, 0.3467, 0.9153]], "relaxed_in": "r²SCAN", "starting_structure": "a measured one from the Crystallography Open Database"}, "values": {"band_gap_by_G₀W₀_plus_r²SCAN's_shift_by_spin–orbit_coupling_in_eV": 6.88, "least_direct_gap_by_G₀W₀_plus_r²SCAN's_shift_by_spin–orbit_coupling_in_eV": 6.88, "excess_of_the_least_direct_gap_over_the_band_gap_by_G₀W₀_plus_r²SCAN's_shift_by_spin–orbit_coupling_in_eV": 0}, "notes_on_the_results": {"notes": ["Band gap in G₀W₀, with spin–orbit coupling: 6.88 eV, direct, at Γ. Other k-points, in another valley or along a flat band, lie so near an edge in energy that whether the gap is direct is too close to tell. Without the coupling the band gap is 6.94 eV. The steps and the error that follow are of that gap.", "In r²SCAN, G₀W₀'s two edge states lie 4.85 eV apart. With bare exact exchange in place of r²SCAN's exchange and correlation they would lie 15.1 eV apart, so screening takes back 8.2 eV. The quasiparticles' weights Z are 0.79 at the top and 0.83 at the bottom.", "Convergence: 24 k-points, with the screening and the empty bands cut off at 100 eV, give an unconverged 6.57 eV. Extrapolating the mesh, from 9 and 24 points, changes that by 0.00 eV. Extrapolating the basis, by runs with harder PAW files and cutoffs of up to 260 eV on a coarser mesh, and by a remainder that is fitted to higher cutoffs in small cells, changes it by +0.37 eV. The numerical error is about ±0.08 eV, mostly from the basis."], "on_the_method": {"caveats": ["The numerical error is about ±0.08 eV, mostly from the basis."], "uncertainty_of_the_calculation": {"band gap": "0.08 eV"}}}, "run_times": {"this_calculation": ["G₀W₀@r²SCAN quasiparticle energies with their ground state, 3 runs (30 atoms): from 93 s (4 k-points, 853 bands, 100 eV screening cutoff) to 3.0 min (9 k-points, 853 bands, 100 eV screening cutoff) on 4 vCPUs (AMD EPYC), summing to 7.5 min.", "G₀W₀@r²SCAN quasiparticle energies with their ground state, 2 runs (30 atoms): 5.7 min (4 k-points, 1,702 bands, 165 eV screening cutoff) and 10 min (24 k-points, 853 bands, 100 eV screening cutoff) on 16 vCPUs.", "G₀W₀@r²SCAN quasiparticle energies with their ground state (30 atoms, 4 k-points, 3,222 bands, 260 eV screening cutoff): 6.6 min on 60 vCPUs (AMD EPYC).", "r²SCAN single point with band energies (30 atoms, 36 k-points, bands at 4 k-points): 7 s on 4 vCPUs (AMD EPYC).", "r²SCAN+SOC single point with band energies (30 atoms, 36 k-points, with a search for the band edges over many further k-points): 2.8 min on 16 vCPUs (AMD EPYC).", "Together these used 12 vCPU-hours."]}}